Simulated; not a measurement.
{"formula": "Sm2O2(CN2)", "space_group": "P-3m1", "property": "point defect", "of": {"defect": "Tb on Sm's site"}, "method": {"name": "HSE06 supercell at one k-point, with the atoms held where r²SCAN left them after a search in PBEsol, and corrected for its size, with the 4f electrons of Tb held in the core, as many as Tb³⁺ has", "program": "VASP 6.6.1, with our DFT code for the band gap and the permittivities, and pydefect 0.10.1 for the correction", "known_error": "This sort of defect wasn't checked systematically, but donors' levels deeper than 0.1 eV were 0.3 eV from measured ones on average, and anion vacancies' 0.5 eV; any level at which the 4f shell of Tb gains or loses an electron is missing, and so is any charge that needs one."}, "notes": ["Charges from +2 to −2 were calculated, in a supercell of 63 atoms whose images lie 10.6 Å apart. There, at one mean-value k-point, away from Γ, VASP relaxed 16 defect structures with PBEsol, and then, with r²SCAN, the best at each charge that the defect held. A relaxation stops, often at its first step in the second functional, once it is predicted to gain under 4 meV more in the first or 8 meV in the second, and that gain is counted. One that runs out of steps may have up to 50 meV left. The size correction (after Kumagai and Oba) uses a static permittivity of 10.5 to 12.1 by axis.", "An electron that might trap itself beside it wasn't sought.", "The remaining notes are on the crystal's structure and ground state.", "Sm is calculated as trivalent, with its 4f electrons held in the core, so their moment and levels are left out. Its PAW file is pslibrary's, regenerated with an added f projector that was set by agreement with VASP.", "Sm's empty 4f level may really lie below the conduction band, and narrow the gap.", "The gap in r²SCAN is usually too narrow, unless a real 4f level lies inside it."], "caution": "Some of these results are doubtful; see the notes after them.", "values": {"stable_charges": null, "transition_levels": null}, "structure": {"cell": {"a": 3.828, "c": 8.269}, "sites": [["Sm", "2d", "1/3", "2/3", 0.3207], ["C", "1a", 0, 0, 0], ["O", "2d", "1/3", "2/3", 0.6031], ["N", "2c", 0, 0, 0.1485]], "relaxed_in": "r²SCAN", "starting_structure": "a calculated one from the Materials Project"}, "ground_state": {"method": "r²SCAN", "program": "our DFT code", "energy_above_hull_meV_per_atom": 0, "magnetic_order_without_4f_moments": "none"}, "notes_on_the_results": {"notes": ["VASP then ran HSE06 on four of the defect's structures and on the perfect cell, with the atoms held. Those are the states that were stable in r²SCAN or might become so, and the hybrid hasn't tested any other charge. The valence-band top is the perfect cell's highest level, moved by r²SCAN's step from its k-point to the true top, and the gap of 5.0 eV is HSE06's by our DFT code. The 4f electrons of Sm are held in the core, so any band edge, level or trapping that they would bring is left out.", "Its levels in HSE06 aren't settled, since the study in r²SCAN, with self-interaction taken out, traps a hole on it, and the hybrid binds it less than that study does, and by under 0.6 eV if at all, on a structure from that study.", "Counting from the valence-band top, the study from r²SCAN's energies, in the same gap, has (+1/0) at 0.42 eV; (0/−1) at 4.82 eV; (−1/−2) at 5.04 eV. That study's energy at a charge of +1 isn't plain r²SCAN's, whose self-interaction tends to spread a carrier. The trapped hole's energy is taken from its orbital, as calculated in the same structure without that carrier. Not all of that study's levels are settled.", "These further numbers aren't settled. By HSE06's own states, at +1, 0, −1 and −2, (+1/0) lies 0.04 eV above the valence-band top, (0/−1) lies 0.30 eV below the conduction-band bottom and (−1/−2) lies 0.06 eV below the conduction-band bottom."]}, "run_times": {"this_property": ["Our DFT code, r²SCAN single point (7 atoms, 108 k-points): 4 s on 4 vCPUs (Intel Xeon).", "Our DFT code, HSE06 single point with band energies (7 atoms, 75 k-points, bands at 2 k-points): 15 s on 16 vCPUs (Intel Xeon).", "Our DFT code, r²SCAN single point with band energies (7 atoms, 243 k-points, bands at 4 k-points): 6 s on 4 vCPUs (Intel Xeon).", "Our DFT code, r²SCAN DFPT Γ-point phonons, permittivity and Born charges with their ground state (7 atoms, 108 k-points, 144-point k-mesh for the field's response in a reduced basis, 400-point k-mesh for the sum of the electric susceptibility): 2.1 min on 4 vCPUs (AMD EPYC).", "pydefect, finite-size charge corrections, 24 runs: 2 to 4 s each on 4 vCPUs, summing to 57 s.", "Its runs, timed or not, include those on the perfect crystal, and the semilocal search for the defect's structures."]}}